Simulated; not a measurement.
{"formula": "Y7CoS5", "space_group": "Cmcm", "property": "electric field gradients and quadrupole couplings", "method": {"name": "r²SCAN", "program": "dft", "known_error": "In our tests on 74 crystals, none a known magnet or with a U, 83 quadrupole couplings lay typically 10% from the measured ones, but small ones can be far off, and in four salts with nearly degenerate d orbitals Fe's Mössbauer splittings were mostly 1.6 to 3 times too large."}, "notes": ["The gradients are for atoms at rest. Vzz is the tensor's principal value of largest size. A coupling is the size of eQVzz/h, for the isotope's tabulated quadrupole moment Q (Stone, IAEA, INDC(NDS)-0833, 2021). A site's number counts its element's sites in the structure's order.", "The remaining notes are on the crystal's structure and ground state.", "r²SCAN can give a metal moments that are too large, or that the real one lacks, and can choose the wrong order."], "caution": "Some of these results are doubtful; see the notes after them.", "values": {"sites": {"Y1": {"Vzz_1e21_V_per_m2": 0.74, "asymmetry": 0.03}, "Y2": {"Vzz_1e21_V_per_m2": 0.82, "asymmetry": 0.74}, "Y3": {"Vzz_1e21_V_per_m2": -3.33, "asymmetry": 0.89}, "Y4": {"Vzz_1e21_V_per_m2": -1.07, "asymmetry": 0.29}, "Co": {"Vzz_1e21_V_per_m2": -4.09, "asymmetry": 0.18, "Vzz_axis": "along c", "isotope": "59Co", "quadrupole_coupling_size_MHz": 41.5, "highest_NQR_line_MHz": 8.87}, "S1": {"Vzz_1e21_V_per_m2": 1.53, "asymmetry": 0.24, "isotope": "33S", "quadrupole_coupling_size_MHz": 2.56, "highest_NQR_line_MHz": 1.29}, "S2": {"Vzz_1e21_V_per_m2": 0.4, "asymmetry": 0.13, "isotope": "33S", "quadrupole_coupling_size_MHz": 0.67, "highest_NQR_line_MHz": 0.336}, "S3": {"Vzz_1e21_V_per_m2": -0.46, "asymmetry": 0.36, "isotope": "33S", "quadrupole_coupling_size_MHz": 0.772, "highest_NQR_line_MHz": 0.395}}}, "structure": {"cell": {"a": 3.848, "b": 12.88, "c": 23.532}, "sites": [["Y", "4c", 0, 0.4642, 0.25], ["Y", "8f", 0, 0.0901, 0.612], ["Y", "8f", 0, 0.1929, 0.1789], ["Y", "8f", 0, 0.3626, 0.5363], ["Co", "4c", 0, 0.8027, 0.25], ["S", "4a", 0, 0, 0], ["S", "8f", 0, 0.2757, 0.0708], ["S", "8f", 0, 0.4493, 0.6411]], "relaxed_in": "r²SCAN", "starting_structure": "a calculated one from the Alexandria database"}, "ground_state": {"method": "r²SCAN", "program": "dft", "energy_above_hull_meV_per_atom": 5, "magnetic_order": "antiferromagnetic", "kind_of_order_is_decided_in_this_method": false}, "notes_on_the_results": {"notes": ["By Löwdin's projections, Co's d orbitals hold 7.75 electrons, and dxy + dx²−y² − (dxz + dyz)/2 − dz² is +0.04, with z along the axis of Vzz. These counts move charge from anions to cations, so they compare only between sites with like neighbours, and to about 0.03 electron. A positive imbalance makes Vzz more positive, but uneven p orbitals, which aren't counted, often outweigh it.", "At Y1, Y2, Y3, Y4, S1, S2 and S3, a coarser mesh of k-points may change the gradient by up to a quarter, or by 0.04 × 10²¹ V/m² where it is small.", "The gradients are those of the magnetic state, whose order, uneven filling of the orbitals or slight distortion can give a site a gradient or an asymmetry that the structure's symmetry forbids. Where it makes a site's atoms differ, the largest is given. Vzz runs from +0.79 to +0.82 at Y2. An NQR line leaves out the hyperfine field of that order, which would split it.", "Where the asymmetry is near 1, Vzz's sign and axis say little.", "The remaining notes are on the crystal's structure and ground state.", "The magnetic order is undecided, since the lowest states are too close to rank with confidence."]}, "run_times": {"this_property": ["r²SCAN single point with electric field gradients, 2 runs (52 atoms, spin-polarised): 8.2 min (75 k-points) and 18 min (108 k-points) on 16 vCPUs.", "r²SCAN single point (52 atoms, 108 k-points, spin-polarised): 9.9 min on 16 vCPUs (AMD EPYC).", "Together these used 9.5 vCPU-hours."]}}